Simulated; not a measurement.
{"formula": "K2Mn(SO4)2·2H2O", "space_group": "P-1", "property": "the gap in a hybrid made for molecules, with unscreened exchange at long range", "method": {"name": "a long-range corrected hybrid, starting from the crystal as relaxed in r²SCAN+U (U = 1.7 eV on Mn)", "program": "dft", "settings": {"hybrid": "LC-wPBE"}, "run_in": "LC-ωPBE", "as_run": ["The DFT code calculated the crystal as relaxed in r²SCAN+U, with no atom moved and in its magnetic order, in LC-ωPBE, which has no exact exchange at short range and 100% at long range, on PBE."], "in_general": "CAM-B3LYP (Yanai et al., 2004) and LC-ωPBE (Vydrov and Scuseria, 2006) lack a crystal's screening. Spin–orbit coupling and zero-point motion are left out. Allowing for those, in our tests CAM-B3LYP's gaps were 1 to 3 eV too wide in semiconductors and main-group oxides, and LC-ωPBE's 4 to 5, reaching 5 and 7 with partly filled d shells. CAM-B3LYP was within about 1 eV in alkali halides and alkaline-earth fluorides. The DFT code gives the levels and the moments. Our own scripts find the band edges, taking levels between the k-mesh's points from a like hybrid of shorter range."}, "notes": ["The DFT code calculated the crystal as relaxed in r²SCAN+U, with no atom moved and in its magnetic order, in LC-ωPBE, which has no exact exchange at short range and 100% at long range, on PBE."], "structure": {"cell": {"a": 6.543, "b": 7.312, "c": 10.693, "alpha": 72.76, "beta": 74.07, "gamma": 69.93}, "sites": [["K", "2i", 0.2102, 0.249, 0.0994], ["K", "2i", 0.2635, 0.733, 0.43], ["Mn", "2i", 0.2465, 0.0321, 0.7496], ["H", "2i", 0.1616, 0.4315, 0.7173], ["H", "2i", 0.2638, 0.6563, 0.8612], ["H", "2i", 0.3694, 0.6769, 0.7082], ["H", "2i", 0.3659, 0.3355, 0.7923], ["S", "2i", 0.2559, 0.7748, 0.075], ["S", "2i", 0.2679, 0.2274, 0.4138], ["O", "2i", 0.0746, 0.3693, 0.36], ["O", "2i", 0.1113, 0.8752, 0.1846], ["O", "2i", 0.142, 0.6585, 0.0417], ["O", "2i", 0.1903, 0.1068, 0.5468], ["O", "2i", 0.235, 0.7271, 0.7721], ["O", "2i", 0.2931, 0.3187, 0.729], ["O", "2i", 0.3087, 0.9327, 0.9558], ["O", "2i", 0.3929, 0.087, 0.323], ["O", "2i", 0.4165, 0.3324, 0.4255], ["O", "2i", 0.4646, 0.6446, 0.1184]], "relaxed_in": "r²SCAN+U (U = 1.7 eV on Mn)", "starting_structure": "a measured one from the Crystallography Open Database"}, "values": {"band_gap_by_LC-ωPBE_in_eV": 11.5}, "notes_on_the_results": {"notes": ["Band gap (LC-ωPBE): 11.50 eV, indirect, from the zone-boundary point k = (0.5, 0.5, 0) to Γ. The least direct gap is 11.68 eV, at Γ. r²SCAN+U's own gap is 4.80 eV, and its least direct gap is 4.99 eV. Here k is in the reciprocal axes of the conventional cell.", "Moments in LC-ωPBE: Mn 4.29 (4.29 before) μB, with a net moment of 0.00 μB per formula unit."]}, "run_times": {"this_calculation": ["LC-ωPBE single point (38 atoms, 18 k-points, spin-polarised): 7.0 min on 16 vCPUs (AMD EPYC).", "The DFT code, double-range-separated hybrid single point with band energies (38 atoms, 18 k-points, bands at 7 k-points, spin-polarised): 16 min on 16 vCPUs (Intel Xeon).", "Together these used 6.1 vCPU-hours."]}}